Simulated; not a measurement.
{"formula": "Ca2ZnMoN4", "space_group": "Pmn2_1", "property": "Bader charges", "method": {"name": "r²SCAN, with Bader's analysis of the density", "program": "our DFT code", "known_error": "In our tests on over 100 crystals, our DFT code's and VASP's mean charges of an element differed by 0.01 e in the median, and by about 0.3 e at most, in perchlorates, where our DFT code's match a calculation with all the electrons."}, "notes": ["Sites are numbered by element in the order of the structure's list, and are given only where an element's atoms differ by 0.05 e or more.", "A Bader charge is not an oxidation state: in a salt it's usually smaller, and in an alloy it also counts how the atoms share the space.", "Our own script averages the atoms' charges, and gives any maximum of the density on a bond between two like atoms of a non-metal or metalloid to those atoms.", "The remaining notes are on the crystal's structure and ground state.", "The gap in r²SCAN is typically 20 to 30% too narrow, by our tests."], "values": {"mean_charges_e": {"Ca": 1.49, "Zn": 1.1, "Mo": 2.19, "N": -1.57}, "charges_of_unlike_sites_e": {"N1": -1.53, "N2": -1.51, "N3": -1.61}, "mean_basin_volumes_Å3": {"Ca": 13.2, "Zn": 12.3, "Mo": 12.1, "N": 17.3}}, "structure": {"cell": {"a": 6.979, "b": 6.316, "c": 5.451}, "sites": [["Ca", "4b", 0.2477, 0.1837, 0], ["Zn", "2a", 0, 0.3357, 0.4855], ["Mo", "2a", 0, 0.661, 0.9794], ["N", "2a", 0, 0.3984, 0.1231], ["N", "2a", 0, 0.6223, 0.6465], ["N", "4b", 0.2296, 0.8106, 0.0518]], "relaxed_in": "r²SCAN", "starting_structure": "a calculated one from the Alexandria database"}, "ground_state": {"method": "r²SCAN", "program": "our DFT code", "energy_above_hull_meV_per_atom": 41, "magnetic_order": "none"}, "run_times": {"this_property": ["Our DFT code, r²SCAN single point with Bader charges (16 atoms, 160 k-points): 33 s on 4 vCPUs (AMD EPYC)."]}}